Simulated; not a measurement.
{"formula": "LiPuF4", "space_group": "I4_1/a", "property": "Bader charges", "method": {"name": "r²SCAN+U (U = 1 eV on Pu), with Bader's analysis of the density", "program": "our DFT code", "known_error": "In our tests on over 100 crystals, our DFT code's and VASP's mean charges of an element differed by 0.01 e in the median, and by about 0.3 e at most, in perchlorates, where our DFT code's match a calculation with all the electrons."}, "notes": ["A Bader charge is not an oxidation state: in a salt it's usually smaller, and in an alloy it also counts how the atoms share the space.", "Our own script averages the atoms' charges, and gives any maximum of the density on a bond between two like atoms of a non-metal or metalloid to those atoms.", "The values leave out spin–orbit coupling.", "The remaining notes are on the crystal's structure and ground state.", "With spin–orbit coupling a gap in r²SCAN+U is usually too narrow, so it needn't be nearer the real one than the gap without.", "r²SCAN+U can choose the wrong magnetic order, or give one to a crystal that really has none."], "caution": "The crystal's structure or ground state is in some doubt; see the notes after the results.", "values": {"mean_charges_e": {"Li": 0.92, "Pu": 2.35, "F": -0.82}, "mean_basin_volumes_Å3": {"Li": 3.1, "Pu": 17.3, "F": 14.7}}, "structure": {"origin_choice": 2, "cell": {"a": 5.276, "c": 11.407}, "sites": [["Li", "4a", 0, 0.25, 0.125], ["Pu", "4b", 0, 0.25, 0.625], ["F", "16f", 0.1595, 0.0191, 0.7919]], "relaxed_in": "r²SCAN+U (U = 1 eV on Pu)", "starting_structure": "a calculated one from the Alexandria database"}, "ground_state": {"method": "r²SCAN+U", "program": "our DFT code", "energy_above_hull_meV_per_atom": 47, "magnetic_order": "antiferromagnetic"}, "notes_on_the_results": {"notes": ["The remaining notes are on the crystal's structure and ground state.", "The ground state's moments on plutonium are the spins alone, without the orbital moments that spin–orbit coupling brings. The real moments on plutonium, and their order, may be quite different, or they may vanish.", "An order of the f orbitals strains the crystal by up to 0.7% and shifts atoms by up to 0.05 Å, which is averaged out in the structure that is given."]}, "run_times": {"this_property": ["Our DFT code, r²SCAN+U single point with Bader charges (12 atoms, 294 k-points, spin-polarised): 1.7 min on 16 vCPUs (Intel Xeon)."]}}